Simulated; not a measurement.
{"material": "amorphous Si₈₅O₉H₆ at 2.171 g/cm³", "family": "covalent amorphous films", "design": {"base": "Si", "second": "H", "second_percent": 6, "third": "O", "third_percent": 9, "fourth": null, "fourth_percent": 0, "packing": 93}, "nominal_atomic_percent": {"H": 6.0, "O": 9.0, "Si": 85.0}, "method": "One cell of this glass, which learned potentials quenched from the melt and DFT then relaxed. One cell's values scatter about the glass's. Springs hindered gas molecules from forming while it was hot, and O from bonding to C or H. The density is an input. So fast a quench leaves far more dangling bonds than a real film has, and the composition may really crystallise or unmix. VASP then calculated the cells in r²SCAN+rVV10 at one k-point, without spin. A cell counts as relaxed if no force is over 0.15 eV/Å. A learned potential proposes how the ions follow a strain or a field, and directions in which it slides are pinned. That can leave one cell's modulus a fifth too high. The moduli are Voigt's averages, an upper bound. Neighbours are counted within 0.4 Å of the sum of their covalent radii but not across four-membered rings, and their means are over the atoms other than hydrogen. The mean bond length averages each kind of bond's median, and leaves out bonds to hydrogen. The formation energy is from the elements' crystals and molecules, whose runs had their own cutoff and k-meshes, with no correction. The electrons' responses are plain r²SCAN's. The spectrum is of independent electrons on a finer mesh, with the empty bands raised by HSE06's shift. The index is at 633 nm, from ε∞ in a finite field, with that spectrum's dispersion. A defect's absorption can pull a cell's index below √ε∞.", "check_against_measurements": {"summary": "Against measurements on deposited films, at their measured densities, this method's mean error, and its root-mean-square error in a change, were: Young's modulus 15% high and 31% (9 cases, and 4 with no value); index 31% high and 76% (10 cases, and 7 with no value); dielectric constant κ 4% low and 23% (13 cases, and 1 with no value). Over amorphous materials of all sorts, they were 1% high and 2% for 50 bond lengths, and 1% high and 13% for 53 coordination numbers. The index did no better than predicting no change. No formation energy or thermal conductivity was compared.", "properties": {"Young's modulus": {"bar": "missed, with an error in a change of 31%, against a bar of 22% and 143% for predicting no change", "least_change_taken_as_resolved": "37%"}, "dielectric constant κ": {"bar": "missed, with an error in a change of 23%, against a bar of 15% and 40% for predicting no change", "least_change_taken_as_resolved": "27%"}, "mean bond length": {"bar": "missed, with an error in a change of 2.7% among films, against a bar of 2% and 22% for predicting no change", "least_change_taken_as_resolved": "4%"}, "mean coordination number": {"bar": "missed, with an error in a change of 13% (15% among films), against a bar of 10% and 69% for predicting no change", "least_change_taken_as_resolved": "17%"}}, "failed": {"refractive index": "an error in a change of 76%, against a bar of 3.5% and 18% for predicting no change"}}, "atoms_in_the_cell": {"H": 6, "O": 10, "Si": 88}, "density_g_per_cm3": 2.171, "youngs_modulus_gpa": 100.506, "mean_coordination": 3.806, "mean_bond_length_angstrom": 2.3, "formation_energy_ev_per_atom": -0.134, "pressure_gpa": -1.82, "bulk_modulus_gpa": 57.547, "shear_modulus_gpa": 41.569, "failures": [], "structure_from_the_learned_potential": {"cubic_cell_side_angstrom": 12.636, "positions_angstrom": {"H": [[5.329, 3.789, 1.195], [1.251, 2.742, 11.565], [2.206, 5.035, 9.701], [0.5, 12.19, 6.182], [0.691, 6.034, 10.414], [1.452, 0.903, 0.126]], "O": [[3.008, 7.854, 10.064], [3.489, 8.921, 1.896], [4.132, 7.474, 12.412], [2.928, 9.77, 12.151], [7.432, 4.469, 12.115], [3.536, 0.85, 1.529], [12.334, 11.646, 9.779], [2.27, 11.255, 1.744], [6.209, 6.251, 2.225], [4.783, 11.095, 0.976]], "Si": [[8.301, 5.69, 11.34], [10.029, 1.697, 9.972], [10.083, 8.775, 0.933], [7.903, 0.712, 10.559], [5.824, 4.532, 8.077], [11.307, 3.698, 9.948], [10.13, 0.973, 7.76], [4.409, 2.967, 9.207], [0.902, 7.576, 7.459], [1.282, 9.081, 5.642], [3.371, 10.291, 1.014], [12.367, 6.942, 11.098], [5.209, 1.748, 7.355], [11.732, 1.682, 3.204], [5.503, 9.993, 10.492], [4.262, 1.469, 11.077], [12.257, 8.294, 4.133], [4.67, 6.137, 2.829], [7.614, 7.749, 7.86], [12.227, 5.928, 4.222], [10.533, 2.675, 4.891], [8.686, 1.639, 5.992], [6.245, 9.543, 8.302], [12.273, 8.79, 1.811], [11.982, 11.145, 1.346], [10.213, 8.676, 5.238], [11.853, 10.58, 8.593], [7.812, 12.2, 5.204], [8.19, 7.703, 12.625], [8.326, 7.968, 3.921], [2.699, 12.58, 2.676], [9.155, 0.73, 1.752], [12.517, 0.349, 0.067], [9.456, 5.448, 7.504], [6.254, 1.251, 12.216], [3.003, 11.512, 8.011], [8.972, 11.216, 10.552], [2.133, 3.443, 2.019], [0.386, 5.521, 6.455], [4.453, 12.066, 9.859], [3.452, 0.48, 6.364], [0.921, 7.155, 0.7], [8.119, 5.163, 5.628], [8.763, 9.835, 2.652], [4.1, 9.526, 7.422], [1.688, 2.064, 5.872], [3.979, 11.737, 4.474], [0.86, 10.98, 6.985], [6.03, 2.517, 3.857], [3.045, 7.653, 8.389], [9.975, 7.786, 7.505], [6.412, 0.289, 8.721], [10.076, 4.906, 4.344], [7.666, 5.7, 9.037], [2.258, 3.744, 8.945], [9.655, 11.333, 8.263], [7.46, 9.831, 11.738], [6.803, 3.14, 6.068], [0.387, 5.179, 1.989], [10.823, 12.228, 3.085], [7.464, 11.306, 7.376], [7.996, 11.263, 1.006], [9.212, 4.702, 2.246], [11.951, 2.144, 6.687], [12.04, 0.483, 10.452], [11.076, 4.301, 0.875], [4.665, 7.129, 5.035], [11.067, 1.944, 0.981], [6.796, 3.321, 0.469], [1.383, 1.763, 3.524], [7.801, 6.623, 2.062], [2.786, 1.808, 0.369], [5.948, 12.246, 1.328], [3.629, 9.333, 5.166], [10.146, 10.886, 12.534], [3.801, 8.621, 11.273], [10.667, 5.32, 11.447], [2.289, 4.236, 6.678], [11.85, 8.258, 9.004], [11.452, 4.227, 7.677], [0.673, 2.514, 10.179], [4.057, 5.834, 7.025], [5.977, 0.107, 3.707], [7.938, 2.739, 2.407], [6.945, 7.219, 5.622], [3.323, 7.405, 1.225], [9.657, 10.891, 4.535], [4.385, 3.84, 2.651]]}}, "structure_relaxed_by_dft": {"cubic_cell_side_angstrom": 12.636, "positions_angstrom": {"H": [[5.499, 4.109, 0.588], [1.28, 2.755, 11.522], [2.194, 5.008, 9.631], [0.483, 12.175, 6.15], [0.797, 6.04, 10.395], [1.409, 0.989, 0.192]], "O": [[3.056, 7.808, 10.075], [3.511, 8.941, 1.92], [4.151, 7.462, 12.463], [2.927, 9.741, 12.158], [7.71, 4.346, 11.975], [3.532, 0.832, 1.546], [12.304, 11.645, 9.754], [2.235, 11.261, 1.714], [6.164, 6.153, 2.267], [4.764, 11.113, 0.969]], "Si": [[8.411, 5.686, 11.291], [10.026, 1.712, 9.937], [10.049, 8.745, 0.959], [7.885, 0.689, 10.528], [5.893, 4.525, 8.097], [11.337, 3.717, 9.928], [10.115, 0.975, 7.724], [4.428, 2.929, 9.169], [0.946, 7.542, 7.445], [1.303, 9.076, 5.64], [3.36, 10.292, 1.015], [12.466, 6.945, 11.084], [5.176, 1.704, 7.298], [11.681, 1.682, 3.221], [5.499, 9.996, 10.504], [4.273, 1.461, 11.073], [12.275, 8.301, 4.127], [4.647, 6.074, 2.923], [7.652, 7.79, 7.886], [12.264, 5.926, 4.209], [10.513, 2.714, 4.905], [8.65, 1.669, 5.981], [6.231, 9.546, 8.302], [12.262, 8.804, 1.807], [11.945, 11.159, 1.353], [10.227, 8.661, 5.238], [11.834, 10.564, 8.571], [7.801, 12.216, 5.183], [8.173, 7.646, 0.021], [8.332, 7.92, 3.942], [2.668, 12.563, 2.682], [9.128, 0.785, 1.781], [12.522, 0.365, 0.062], [9.454, 5.438, 7.465], [6.284, 1.263, 12.194], [2.946, 11.467, 8.052], [8.96, 11.199, 10.54], [2.17, 3.475, 2.129], [0.446, 5.484, 6.427], [4.418, 12.049, 9.871], [3.418, 0.42, 6.388], [0.949, 7.157, 0.725], [8.111, 5.153, 5.585], [8.719, 9.81, 2.665], [4.077, 9.517, 7.442], [1.676, 2.029, 5.86], [3.967, 11.716, 4.485], [0.834, 10.967, 6.964], [5.952, 2.583, 3.894], [3.09, 7.603, 8.402], [10.005, 7.773, 7.498], [6.372, 0.275, 8.712], [10.092, 4.95, 4.323], [7.684, 5.742, 9.033], [2.277, 3.721, 8.864], [9.638, 11.328, 8.244], [7.453, 9.83, 11.786], [6.757, 3.134, 6.127], [0.395, 5.156, 1.994], [10.788, 12.231, 3.11], [7.444, 11.316, 7.365], [7.961, 11.277, 1.055], [9.205, 4.667, 2.237], [11.956, 2.134, 6.679], [12.065, 0.497, 10.414], [11.078, 4.297, 0.862], [4.695, 7.176, 5.055], [11.058, 1.952, 0.989], [6.784, 3.396, 0.332], [1.321, 1.732, 3.516], [7.743, 6.559, 2.088], [2.858, 1.89, 0.428], [5.892, 12.298, 1.319], [3.638, 9.341, 5.177], [10.082, 10.849, 12.552], [3.817, 8.59, 11.3], [10.756, 5.351, 11.437], [2.381, 4.205, 6.565], [11.895, 8.244, 8.985], [11.466, 4.233, 7.646], [0.701, 2.524, 10.135], [4.118, 5.835, 7.047], [5.939, 0.156, 3.712], [7.804, 2.772, 2.348], [6.968, 7.227, 5.67], [3.338, 7.403, 1.29], [9.64, 10.868, 4.538], [3.991, 3.931, 3.521]]}}, "run_times": ["melt and quenches on learned NEPs in LAMMPS, and an anneal on PET-MAD-S 1.6, 6 runs (101 to 105 atoms): 3,800 to 4,994 s each on 4 vCPUs (AMD EPYC).", "r²SCAN+rVV10 relaxation in VASP, 6 runs (101 to 105 atoms): 587 to 1,257 s each on 16 vCPUs (AMD EPYC, Intel Xeon).", "r²SCAN response to a field in VASP, with no result, 2 runs: 112 to 115 s each on 16 vCPUs (AMD EPYC).", "r²SCAN+rVV10 elastic constants in VASP, 6 runs (101 to 105 atoms): 1,267 to 2,237 s each on 16 vCPUs (AMD EPYC).", "HSE06 levels in VASP, 4 runs (101 to 105 atoms): 110 to 880 s each on 16 vCPUs (AMD EPYC, Intel Xeon).", "r²SCAN optical spectrum in VASP, 4 runs (101 to 105 atoms): 494 to 1,260 s each on 16 vCPUs (AMD EPYC, Intel Xeon).", "r²SCAN response to a field in VASP, 2 runs (101 to 105 atoms): 1,424 to 2,461 s each on 16 vCPUs (AMD EPYC).", "r²SCAN+rVV10 force constants in VASP, 2 runs (101 to 105 atoms): 781 to 1,034 s each on 16 vCPUs (AMD EPYC)."]}